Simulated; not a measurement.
{"formula": "FeNi5Zn2", "space_group": "I4/mmm", "property": "electric field gradients and quadrupole couplings", "method": {"name": "r²SCAN", "program": "our DFT code", "known_error": "In our tests on 74 crystals, none a known magnet or with a U, 83 quadrupole couplings lay typically 10% from the measured ones, but small ones can be far off, and in four salts with nearly degenerate d orbitals Fe's Mössbauer splittings were mostly 1.6 to 3 times too large."}, "notes": ["The gradients are for atoms at rest. Vzz is the tensor's principal value of largest size. A coupling is the size of eQVzz/h, for the isotope's tabulated quadrupole moment Q (Stone, IAEA, INDC(NDS)-0833, 2021). A site's number counts its element's sites in the structure's order.", "The gradients are those of the magnetic state, whose order, uneven filling of the orbitals or slight distortion can give a site a gradient or an asymmetry that the structure's symmetry forbids. Where it makes a site's atoms differ, the largest is given. An NQR line leaves out the hyperfine field of that order, which would split it.", "The remaining notes are on the crystal's structure and ground state.", "r²SCAN puts the magnetic metals Cr, Fe and Co too low in energy beside many of their compounds, so one that has been made can seem unstable, most of all where that element is among its competing phases.", "r²SCAN can give a metal moments that are too large, or that the real one lacks, and can choose the wrong order."], "caution": "Some of these results are doubtful; see the notes after them.", "values": {"sites": {"Fe": {"Vzz_1e21_V_per_m2": -1.18, "asymmetry": 0.0}, "Ni1": {"Vzz_1e21_V_per_m2": null}, "Ni2": {"Vzz_1e21_V_per_m2": -0.53, "asymmetry": 0.56, "isotope": "61Ni", "quadrupole_coupling_size_MHz": 2.07, "highest_NQR_line_MHz": 1.09}, "Zn": {"Vzz_1e21_V_per_m2": -1.79, "asymmetry": 0.0, "Vzz_axis": "along c", "isotope": "67Zn", "quadrupole_coupling_size_MHz": 5.29, "highest_NQR_line_MHz": 1.59}}}, "structure": {"cell": {"a": 3.632, "c": 13.642}, "sites": [["Fe", "2a", 0, 0, 0], ["Ni", "2b", 0, 0, 0.5], ["Ni", "8g", 0, 0.5, 0.1214], ["Zn", "4e", 0, 0, 0.2503]], "relaxed_in": "r²SCAN", "starting_structure": "a calculated one from the Alexandria database"}, "ground_state": {"method": "r²SCAN", "program": "our DFT code", "energy_above_hull_meV_per_atom": 30, "magnetic_order": "antiferromagnetic"}, "notes_on_the_results": {"notes": ["In 10²¹ V/m², Vzz comes out as +0.19 (asymmetry 0.00) at Ni1. That isn't given as a value, since it changes much with the k-points.", "The gradient at Ni2 is less sure than the known error says. In our repeats of gradients over 0.3 × 10²¹ V/m² that passed our other checks, our DFT code's and VASP's sizes differed by over a quarter at 17 of 48 sites of Ni and 12 of 44 of Ir, against 4% of all others.", "At Fe and Ni2, a coarser mesh of k-points may change the gradient by up to a quarter, or by 0.04 × 10²¹ V/m² where it is small."]}, "run_times": {"this_property": ["Our DFT code, r²SCAN single point with electric field gradients, 2 runs (16 atoms, spin-polarised): 43 s (484 k-points) and 84 s (1,014 k-points) on 16 vCPUs (AMD EPYC)."]}}